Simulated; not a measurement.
{"formula": "MgTa2O6", "space_group": "Pbcn", "property": "point defect", "of": {"defect": "interstitial H"}, "method": {"name": "HSE06 supercell at one k-point, with the atoms held where r²SCAN left them after a search in PBEsol, and corrected for its size", "program": "VASP 6.6.1, with our DFT code for the band gap and the permittivities, and pydefect 0.10.1 for the correction"}, "notes": ["Charges from +1 to −1 were calculated, in a supercell of 144 atoms whose images lie 11.4 Å apart. There, at one mean-value k-point, away from Γ, VASP relaxed eleven defect structures with PBEsol, and then, with r²SCAN, the best at each charge that the defect held. A relaxation stops, often at its first step in the second functional, once it is predicted to gain under 4 meV more in the first or 8 meV in the second, and that gain is counted. One that runs out of steps may have up to 50 meV left. The size correction (after Kumagai and Oba) uses a static permittivity of 12 to 24 by axis.", "Only its likeliest places were calculated, so a lower one may have been missed. Only the nearest neighbours are listed, so longer bonds may be left out.", "In such a compound of Ta, HSE06's gap may be too wide as well as too narrow, and the levels' depths err with it.", "The remaining notes are on the crystal's structure and ground state.", "In a wide-gap oxide of Ti, V, Nb, Ta, Mo or W, the gap in r²SCAN is typically 0 to 15% below the measured edge of absorption, by our tests."], "structure": {"cell": {"a": 14.19, "b": 5.713, "c": 5.038}, "sites": [["Mg", "4c", 0, 0.1606, 0.25], ["Ta", "8d", 0.1598, 0.3215, 0.7424], ["O", "8d", 0.0793, 0.1155, 0.5902], ["O", "8d", 0.0962, 0.3952, 0.0712], ["O", "8d", 0.2442, 0.3745, 0.4176]], "relaxed_in": "r²SCAN", "starting_structure": "a guess, made by putting other elements into another crystal's structure, and relaxing or resizing it with learned potentials"}, "values": {"host_band_gap_eV": 5.76, "stable_charges": [1, -1], "further_charges_may_be_stable": true, "transition_levels": [{"charges": "+1/-1", "above_valence_band_eV": 4.84, "below_conduction_band_eV": 0.92}]}, "ground_state": {"method": "r²SCAN", "program": "our DFT code", "energy_above_hull_meV_per_atom": 0, "magnetic_order": "none"}, "notes_on_the_results": {"notes": ["VASP then ran HSE06 on four of the defect's structures and on the perfect cell, with the atoms held. Those are the states that were stable in r²SCAN or might become so, and the hybrid hasn't tested any other charge. The valence-band top is the perfect cell's highest level, moved by r²SCAN's step from its k-point to the true top, and the gap of 5.8 eV is HSE06's by our DFT code. These values leave out spin–orbit coupling, which narrows the ground state's gap by 0.03 eV.", "As the Fermi level rises through the gap, the defect's charge goes from +1 to −1. (+1/−1) lies 4.84 eV above the valence-band top and 0.92 eV below the conduction-band bottom. It takes more than one electron at once, but there the charge 0 lies 0.10 eV higher, so near that a negative U isn't shown.", "Counting from the valence-band top, the study from r²SCAN's energies, in the same gap, has (+1/0) at 4.59 eV; (0/−1) unsettled at 4.90 eV. That study's energy at a charge of 0 isn't plain r²SCAN's, whose self-interaction tends to spread a carrier. The trapped electron's energy is taken from its orbital, as calculated in the same structure without that carrier.", "At a charge of +1, it has 1 O at 1.03 Å. At a charge of −1, it has 1 Ta at 1.69 Å.", "With self-interaction taken out, the study in r²SCAN traps an electron 1.17 eV from the conduction-band bottom, at a charge of 0. Methods can differ by half an eV or more on such a carrier, even on one structure."], "on_the_method": {"known_error": "This sort of defect wasn't checked systematically, but donors' levels deeper than 0.1 eV were 0.3 eV from measured ones on average, and anion vacancies' 0.5 eV."}}, "run_times": {"this_property": ["Our DFT code, r²SCAN single point (36 atoms, 24 k-points): 12 s on 4 vCPUs (Intel Xeon).", "Our DFT code, HSE06 single point with band energies (36 atoms, 18 k-points, bands at 2 k-points): 74 s on 16 vCPUs (AMD EPYC).", "Our DFT code, r²SCAN single point with band energies (36 atoms, 50 k-points, bands at 4 k-points): 5 s on 16 vCPUs (AMD EPYC).", "Our DFT code, r²SCAN DFPT Γ-point phonons, permittivity and Born charges with their ground state (36 atoms, 24 k-points, further k-points of its own for the field's response): 77 s on 16 vCPUs (AMD EPYC).", "pydefect, finite-size charge corrections, 19 runs: 1 to 3 s each on 4 vCPUs, summing to 39 s.", "Its runs, timed or not, include those on the perfect crystal, and the semilocal search for the defect's structures."]}}